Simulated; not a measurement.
{"formula": "BiCr4Se8", "space_group": "R-3m", "property": "relaxed structure and formation energy", "method": {"name": "r²SCAN", "program": "our DFT code", "known_error": "On magnetic metals in our tests, it missed measured formation enthalpies by 0.08 eV per atom and volumes by 2% on average. Its competing phases and elements may have used any of our builds. Put on one zero, their energies agreed within 0.13 meV per atom in nine of ten, but about one magnetic run in fifty ended in another state."}, "notes": ["A learned potential took the relaxation's first steps, and DFT finished it. No distortion of lower symmetry was looked for, except any that an order of spins or orbitals brings, so the crystal may be unstable against one.", "The values with spin–orbit coupling rest on a further run, with no atom moved and the spins started along c. All the others leave it out. In our tests on six compounds, our DFT code and VASP differed by 0.01 eV per atom on average in the coupling's effect on the formation energy.", "The hull is built from a list of measured and predicted phases of these elements, in the same method. Most of those were relaxed by a learned potential and then loosely by DFT, which in a few left the potential's cell as it was.", "In our tests the cohesive energies of 22 transition metals missed by 0.4 eV per atom on average, and a compound carries its elements' errors in proportion.", "Without spin–orbit coupling, which lowers free atoms of Tl, Pb, Bi and Po, the cohesive energy is too high.", "The states at the Fermi level are averaged over about 0.1 eV.", "A label such as Cr1 counts that element's sites, in the structure's order.", "Our list of phases has no other structure of this formula, so none was compared.", "Without a U, r²SCAN can turn an insulating sulfide or selenide with moments into a metal, as r²SCAN did GaV₄S₈ in our tests, though most such metals had no gap in HSE06 either.", "r²SCAN can give a metal moments that are too large, or that the real one lacks, and can choose the wrong order."], "structure": {"cell": {"a": 7.277, "c": 20.415}, "sites": [["Bi", "3a", 0, 0, 0], ["Cr", "3b", 0, 0, 0.5], ["Cr", "9d", 0.5, 0, 0.5], ["Se", "6c", 0, 0, 0.2369], ["Se", "18h", 0.1669, 0.8331, 0.0971]], "relaxed_in": "r²SCAN", "before_relaxation": {"source": "a calculated one from the Alexandria database", "space_group": "R-3m", "cell": {"a": 7.294, "c": 20.75}, "sites": [["Bi", "3a", 0, 0, 0], ["Cr", "3b", 0, 0, 0.5], ["Cr", "9d", 0.5, 0, 0.5], ["Se", "6c", 0, 0, 0.2349], ["Se", "18h", 0.1661, 0.8339, 0.0983]]}}, "values": {"formation_energy_eV_per_atom": -0.662, "energy_above_hull_meV_per_atom": 62, "cohesive_energy_eV_per_atom": 3.47, "band_gap_eV": 0.0, "states_at_fermi_level_per_eV_per_atom": 0.38, "unenhanced_sommerfeld_coefficient_mJ_per_K2_per_mol_of_atoms": 0.89, "density_g_per_cm3": 5.58, "volume_Å3_per_atom": 24.01, "magnetic_order": "ferromagnetic", "kind_of_order_is_decided_in_this_method": true, "net_moment_μB_per_formula_unit": 11.05, "formation_energy_with_spin_orbit_eV_per_atom": -0.644, "band_gap_with_spin_orbit_eV": 0.0, "states_at_fermi_level_with_spin_orbit_per_eV_per_atom": 0.38, "dimensions_of_bonding": 3, "is_polar": false, "nearest_neighbours_Å": {"Cr–Se": 2.53, "Bi–Se": 2.89}, "neighbours": {"Bi": "6 Se at 2.89 Å [BiSe₆ octahedron, angles 78 to 102°]", "Cr1": "6 Se at 2.53 Å [CrSe₆ octahedron]", "Cr2": "6 Se at 2.54 Å [CrSe₆ octahedron]", "Se1": "3 Cr at 2.54 Å", "Se2": "3 Cr (1 at 2.53 and 2 at 2.54 Å) and 1 Bi at 2.89 Å"}, "shortest_distances_of_other_pairs_Å": {"Cr–Cr": 3.64, "Bi–Cr": 4.0}, "lowest_mixture_of_other_formulas": [{"formula": "Cr2Se3", "space_group": "R-3", "share_of_atoms": 0.769, "formation_energy_eV_per_atom": -0.834, "structure_is_from": "the Materials Project"}, {"formula": "Bi2Se3", "space_group": "R-3m", "share_of_atoms": 0.192, "formation_energy_eV_per_atom": -0.431, "structure_is_from": "the Materials Project"}, {"formula": "Se", "share_of_atoms": 0.038}], "energy_above_that_mixture_meV_per_atom": 62}, "notes_on_the_results": {"notes": ["Through its 6 Se, Bi shares edges with 6 Cr, and corners with 6 Cr. Through its 6 Se, Cr1 shares edges with 6 Cr, and corners with 6 Bi. Through its 6 Se, Cr2 shares edges with 2 Bi and 6 Cr.", "The formation energy is relative to rhombohedral Bi, antiferromagnetic bcc Cr and trigonal Se."]}, "run_times": {"relaxation_and_ground_state": ["The learned potential PET-OMat, first guess at the structure, which DFT may not use (13 atoms): 10 s on 4 vCPUs (AMD EPYC).", "Our DFT code, r²SCAN single point, 4 runs (13 atoms, spin-polarised): from 18 s (50 k-points) to 25 s (128 k-points, light settings) on 4 vCPUs (Intel Xeon), summing to 86 s.", "Our DFT code, r²SCAN single point, 13 runs (spin-polarised): from 7 s (13 atoms, 100 k-points, light settings) to 3.4 min (26 atoms, 160 k-points) on 16 vCPUs, summing to 7.7 min.", "Our DFT code, r²SCAN relaxation, 3 runs (spin-polarised): from 12 s (13 atoms, 5×5×5 k-mesh, 5 steps) to 2.6 min (26 atoms, 64 k-points, 7 steps) on 16 vCPUs, summing to 3.4 min.", "Our DFT code, r²SCAN single point with band energies, 4 runs (13 atoms, 400 k-points, spin-polarised): from 13 s (bands at 4 k-points) to 31 s (bands at 101 k-points) on 16 vCPUs (AMD EPYC), summing to 76 s.", "Our DFT code, r²SCAN single point with density of states (13 atoms, 4×4×4 k-mesh, 8×8×8 k-mesh for the density of states, spin-polarised): 12 s on 16 vCPUs (AMD EPYC).", "Our DFT code, r²SCAN+SOC single point with density of states (13 atoms, 4×4×4 k-mesh, 8×8×8 k-mesh for the density of states): 58 s on 16 vCPUs (Intel Xeon).", "Together these used 3.7 vCPU-hours."]}}